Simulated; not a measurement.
{"formula": "Sc5Ge2Te2", "space_group": "Cmce", "property": "magnetic moments under pressure", "method": {"name": "r²SCAN, from cells of slightly less and more volume with the shape and atoms relaxed, at 0 K", "program": "dft", "known_error": "In our tests of r²SCAN on three strongly magnetic metals, the net moment's fall with pressure was within 12% of the measured one in two of them, but three times too small in YFe₂, and in 29 crystals whose d ln m/d ln V was 1 or more, another meta-GGA found no magnetic order in half, and typically differed by a factor of two in the rest."}, "notes": ["The values leave out spin–orbit coupling."], "caution": "The crystal's structure or ground state is in some doubt; see the notes after the results.", "values": {"log_moment_slope_with_log_volume": 2.97, "hydrostatic_bulk_modulus_GPa": 70.7}, "structure": {"cell": {"a": 14.33, "b": 7.437, "c": 7.418}, "sites": [["Sc", "4a", 0, 0, 0], ["Sc", "16g", 0.123, 0.1594, 0.3377], ["Ge", "8f", 0, 0.1407, 0.6386], ["Te", "8d", 0.2052, 0, 0]], "relaxed_in": "r²SCAN", "starting_structure": "a calculated one from the Alexandria database"}, "ground_state": {"method": "r²SCAN", "program": "dft", "energy_above_hull_meV_per_atom": 30, "magnetic_order": "ferromagnetic", "kind_of_order_is_decided_in_this_method": false}, "notes_on_the_results": {"notes": ["With 2% less and more volume (steps of 0.02 in ln V), and the shape and atoms relaxed, in the same magnetic order, the pressure changes by +1.49 and −1.34 GPa, which is a bulk modulus of 70.7 GPa. Each 1% of volume changes a by 0.30%, b by 0.35% and c by 0.35%.", "The integral of the spin density's size, which is 0.27 μB per atom, changes by −5.66% when squeezed and by +6.22% when stretched, so d ln m/d ln V is 2.97. The net moment changes by −0.107 and +0.117 μB per formula unit.", "The remaining notes are on the crystal's structure and ground state.", "The magnetic order is undecided, since the lowest states are too close to rank with confidence. DFT often gives a metal weak moments that the real one lacks, so this one's may not be real."]}, "run_times": {"this_property": ["r²SCAN relaxation in a fixed cell, 6 runs (18 atoms, 256 k-points, spin-polarised): from 2.0 min (2 steps) to 6.8 min (3 steps) on 16 vCPUs (AMD EPYC), summing to 18 min."]}}